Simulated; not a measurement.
{"title": "P₂(g) → P₂*, on GaP(001)-2×4 with mixed dimers", "sort": "adsorption of a growth species", "process": "epitaxy on GaP from the vapour, or its doping, pretreatment or contamination", "equation": "P₂(g) → P₂*", "surface": "GaP(001)-2×4 with mixed dimers: one Ga–P dimer on a whole layer of paired Ga atoms. It is clean. In the equation, * marks a group on the surface.", "molecules": ["diphosphorus"], "series": [{"series": "adsorption of a growth species, as the reaction changes (crystal: GaP; face: (001)-2×4 with mixed dimers; cover: none)", "what_changes": "the reaction", "here": "P₂(g) → P₂*"}, {"series": "adsorption of a growth species, as the crystal changes (reaction: P₂(g) → P₂*; face: (001)-2×4 with mixed dimers; cover: none)", "what_changes": "the crystal", "here": "GaP"}, {"series": "adsorption of a growth species, as the face changes (reaction: P₂(g) → P₂*; crystal: GaP; cover: none)", "what_changes": "the face", "here": "(001)-2×4 with mixed dimers"}], "method": {"slab": "The slab has 7 atomic layers, and was built at the bulk's r²SCAN+rVV10 lattice constants. Its lowest two layers are held, as is the underside's ending of H on three dangling bonds in four. The top's reconstruction and cover were chosen, and weren't tested against others. For this record DFT relaxed all but the 56 held atoms of the slab's 124 (Ga₅₀P₅₀H₂₄), in a periodic cell of 15.38 by 15.38 Å at 90° (2.36 nm²) that is 22.5 Å high. Any DFT that went into making the slab beforehand, as for its lattice constants, was done in our DFT code, another plane-wave PAW code.", "dft": "Plane-wave PAW DFT in VASP 6.6.1, with a cutoff of 500 eV, the single k-point (0.25, 0.25), Gaussian smearing of 0.02 eV and a dipole correction. Each gas is one molecule in a box, at the same cutoff. The PAW datasets are VASP's Ga_d, H_GW and P_h, whose projectors are applied in real space on slabs. Structures were converged on r²SCAN+rVV10's own forces, to 0.03 eV/Å unless a doubt says otherwise, by our optimiser, in which a learned potential only chooses the next point. Each energy is then a single point from a fresh start, with its total moment held at a whole number. Where a closed shell on a slab had orbitals that polarise easily, or a narrow gap, a start with opposed moments was tried too, and a triplet if that won, if the gap was narrow or, in r²SCAN+rVV10, if one atom had filled and empty levels close together. A molecule with a small gap was tried at other total moments. Other methods began from r²SCAN+rVV10's moments, and on a slab kept an open shell's total. The lowest state is given, and that search can miss a lower one. The values in HSE06-D3(BJ), rev-vdW-DF2 and RPBE are such single points on r²SCAN+rVV10's structures, and not those methods' own minima or saddles. RPBE has no dispersion term, so can put a state that dispersion binds, as it does a large adsorbed molecule, far too high. Short launches in RPBE start each run, seed its spins, and print the charges of r²SCAN+rVV10's orbitals, which they then hold still. Their energies and forces, of which VASP can warn, aren't used.", "search": "Where a state's sites or forms were searched, that was done with the potential PET-MAD (PET-MAD-S 1.6, learned from r²SCAN without spin), with D3(BJ) added. DFT relaxed the lowest few, and its lowest is given, passing over any that were seen to have split or swapped atoms. A lower form may exist. The potential also began with the molecule inside the surface's bonds, and from the forms that like molecules took on like faces."}, "known_errors": ["This sort of step hasn't been checked against measurements. Where 17 of our saddles' energies from the gas were set against experiments, mostly for small molecules on silicon and metals, r²SCAN+rVV10 was off by 0.38 eV on average (70% of their mean size), and too low in 16. On the same structures the error was 0.30 eV (55%) in rev-vdW-DF2, 0.28 eV (51%) in RPBE. These checks, and any counts of repeated searches, are from calculations in our DFT code, another code. On our DFT code's structures for 81 cases, VASP's barriers and energies differed from that code's by a mean 0.016 eV in r²SCAN+rVV10 (1.4% of their mean size), by 0.009 eV or less in HSE06-D3(BJ) and RPBE (under 1%), and by 0.031 eV in rev-vdW-DF2 (3%). In the 38 quickest of 64 cases that were repeated whole, r²SCAN+rVV10's values differed by a median 0.013 eV (1%). But three of those searches ended with another path or site, and had values up to fourfold, or 1.5 eV, apart.", "In our DFT code, a finer k-mesh moved barriers and reaction energies by under 0.01 eV on average (under 1%), and by 0.17 eV at most.", "Energies are electronic ones, extrapolated to no smearing, with no zero-point, thermal or entropy terms and no spin–orbit coupling. They hold for this slab and coverage, and the slab's size wasn't varied for this case."], "doubts": ["Some of these results are doubtful; see the notes after them."], "values": [{"quantity": "adsorption energy", "definition": "The energy with the molecule in the lowest place that was found, less that of the surface and the molecule apart, so it's negative where it binds. No path from the gas was calculated.", "eV": {"r²SCAN+rVV10": -3.54, "HSE06-D3(BJ)": -3.84, "rev-vdW-DF2": -3.11, "RPBE": -2.42}, "agreement": "The slab's 3 methods with dispersion agree on the sign, and span 0.73 eV, or 21% of r²SCAN+rVV10's value. RPBE, without dispersion, has the same sign as r²SCAN+rVV10."}], "notes": ["HSE06-D3(BJ)'s exact exchange is on VASP's coarser grid (PRECFOCK = Fast). "], "states": {"about": "All of these are r²SCAN+rVV10's, unless a key names another method. An atom's number is its place in the cell, and a bonded neighbour is any atom within about 1.3 times the sum of the covalent radii, which at a saddle can be a mere contact. A slab's gap and edges are those of the whole thin slab at its k-points, surface states and underside included, so they aren't the material's own. Those points omit Γ, so they can overstate even the slab's gap, and serve only to compare states. Where a molecule has no bound empty level, its LUMO is a state of its box. The dipole is the whole cell's, and is positive where its positive end is on top. Bader's charges are from VASP's smooth valence density, in basins that critic2 found, and in tests lay up to 0.23 e from those of our DFT code (about 6% of Si's, and 10% of H's). Bader's charges are left out where their basins were doubtful, and on a slab with covalent bonds between like atoms, where their signs can mislead. Hirshfeld's are on another scale, and are usually several times smaller. ", "each": [{"state": "the surface", "formula": "Ga₅₀P₅₀H₂₄", "forms_relaxed_by_dft": 1, "gap_eV": {"r²SCAN+rVV10": 1.48, "HSE06-D3(BJ)": 1.93}, "band_edges_from_the_vacuum_eV": {"r²SCAN+rVV10": {"highest_filled": -4.9, "lowest_empty": -3.42}, "HSE06-D3(BJ)": {"highest_filled": -5.06, "lowest_empty": -3.12}}, "dipole_e_Å": -0.3}, {"state": "P₂ in the gas", "formula": "P₂", "bonded_neighbours_Å": {"P1": "P2 1.89", "P2": "P1 1.89"}, "hirshfeld_charges_e": {"P1": 0.0, "P2": 0.0}, "homo_lumo_gap_eV": {"r²SCAN+rVV10": 4.05, "HSE06-D3(BJ)": 4.72}}, {"state": "P₂ on the surface", "formula": "Ga₅₀P₅₂H₂₄", "forms_relaxed_by_dft": 6, "bonded_neighbours_Å": {"P125": "P126 2.26, Ga9 2.28, Ga10 2.43", "P126": "P125 2.26, Ga13 2.28, Ga14 2.47"}, "bader_charges_e": {"P125": -0.46, "P126": -0.47}, "hirshfeld_charges_e": {"P125": -0.13, "P126": -0.13}, "gap_eV": {"r²SCAN+rVV10": 1.44, "HSE06-D3(BJ)": 1.82}, "band_edges_from_the_vacuum_eV": {"r²SCAN+rVV10": {"highest_filled": -5.06, "lowest_empty": -3.62}, "HSE06-D3(BJ)": {"highest_filled": -5.16, "lowest_empty": -3.34}}, "dipole_e_Å": -0.63, "positions_Å": "Ga9 2.62 5.90 13.50; Ga10 5.92 5.93 13.83; Ga13 2.66 9.48 13.49; Ga14 6.04 9.42 13.78; P125 4.00 6.57 15.18; P126 4.08 8.82 15.15"}]}, "notes_on_the_results": {"doubts": ["With the molecule on it, the slab's own Ga9–Ga10 and Ga13–Ga14 parted, so the adsorption energy includes that opening."]}, "run_times": ["relaxations with the learned potential PET-MAD and D3(BJ), 2 runs (126 atoms): 214 to 668 s each on 8 vCPUs (Intel Xeon).", "r²SCAN+rVV10 relaxation in VASP, with the learned potential PET-MAD choosing the steps, 7 runs (124 to 126 atoms): 1,155 to 4,104 s each on 32 vCPUs (AMD EPYC, Intel Xeon).", "r²SCAN+rVV10 single point in VASP, after a rough start in RPBE, 7 runs (124 to 126 atoms): 657 to 1,162 s each on 32 vCPUs (AMD EPYC, Intel Xeon).", "rev-vdW-DF2 single point in VASP, after a rough start in RPBE, 2 runs (124 to 126 atoms): 567 to 674 s each on 16 vCPUs (AMD EPYC, Intel Xeon).", "RPBE single point in VASP, after a rough start in RPBE, 2 runs (124 to 126 atoms): 538 to 576 s each on 16 vCPUs (AMD EPYC, Intel Xeon).", "HSE06-D3(BJ) single point in VASP, after a rough start in RPBE, 2 runs (124 to 126 atoms): 1,959 to 3,129 s each on 32 vCPUs (AMD EPYC, Intel Xeon).", "r²SCAN+rVV10 relaxation of a molecule in VASP, with the learned potential PET-MAD choosing the steps (2 atoms): 92 s on 8 vCPUs (AMD EPYC).", "r²SCAN+rVV10 single point of a molecule in VASP, after a rough start in RPBE (2 atoms): 86 s on 8 vCPUs (Intel Xeon).", "rev-vdW-DF2 single point of a molecule in VASP, after a rough start in RPBE (2 atoms): 79 s on 8 vCPUs (AMD EPYC).", "RPBE single point of a molecule in VASP, after a rough start in RPBE (2 atoms): 42 s on 8 vCPUs (AMD EPYC).", "HSE06-D3(BJ) single point of a molecule in VASP, after a rough start in RPBE (2 atoms): 26 s on 8 vCPUs (AMD EPYC)."]}